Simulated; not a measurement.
{"formula": "CaAgSb", "space_group": "Pnma", "property": "point defect", "of": {"defect": "La on Ca's site"}, "method": {"name": "HSE06 supercell at one k-point, with the atoms held where r²SCAN left them after a search in PBEsol, and corrected for its size", "program": "VASP 6.6.1, with our DFT code for the band gap and the permittivities, and pydefect 0.10.1 for the correction", "known_error": "Twenty donors' levels were 0.13 eV from measured ones on average, but the eight deeper than 0.1 eV were 0.3 off and the worst 1.2."}, "notes": ["Charges from +1 to −1 were calculated, in a supercell of 48 atoms whose images lie 11.5 Å apart. There, at one mean-value k-point, away from Γ, VASP relaxed eight defect structures with PBEsol, and then, with r²SCAN, the best at each charge that the defect held. A relaxation stops, often at its first step in the second functional, once it is predicted to gain under 4 meV more in the first or 8 meV in the second, and that gain is counted. One that runs out of steps may have up to 50 meV left. The size correction (after Kumagai and Oba) uses a static permittivity of 19 to 21 by axis.", "Where La has a partly filled d or f shell, its levels are less sure, since its structures and spins are r²SCAN's, and a hybrid too can misplace such a shell.", "A DX centre isn't ruled out, since the search has missed that deep state of charge −1 in other such donors. Only the nearest neighbours are listed, so longer bonds may be left out.", "A shallow level's depth isn't the hybrid's own, since the model takes its mass and permittivity from the study in r²SCAN.", "The remaining notes are on the crystal's structure and ground state.", "A real form can lie above another if it is made at high pressure or temperature. DFT can also misrank two forms, as r²SCAN puts rutile above anatase, and hcp Co above bcc."], "caution": "The crystal's structure or ground state is in some doubt; see the notes after the results.", "values": {"host_band_gap_eV": 0.42, "stable_charges": [1, 0], "further_charges_may_be_stable": true, "transition_levels": [{"charges": "+1/0", "above_valence_band_eV": 0.4, "below_conduction_band_eV": 0.02, "kind": "shallow donor"}]}, "structure": {"cell": {"a": 7.713, "b": 4.586, "c": 8.47}, "sites": [["Ca", "4c", 0.0223, 0.25, 0.1932], ["Ag", "4c", 0.1382, 0.25, 0.5634], ["Sb", "4c", 0.2566, 0.25, 0.8847]], "relaxed_in": "r²SCAN", "starting_structure": "a measured one from the Crystallography Open Database"}, "ground_state": {"method": "r²SCAN", "program": "our DFT code", "energy_above_hull_meV_per_atom": 7, "magnetic_order": "none"}, "notes_on_the_results": {"notes": ["VASP then ran HSE06 on three of the defect's structures and on the perfect cell, with the atoms held. Those are the states that were stable in r²SCAN or might become so, and the hybrid hasn't tested any other charge. The valence-band top is the perfect cell's highest level, moved by r²SCAN's step from its k-point to the true top, and the gap of 0.4 eV is HSE06's by our DFT code. These values leave out spin–orbit coupling, which narrows the ground state's gap by 0.07 eV.", "As the Fermi level rises through the gap, the defect's charge goes from +1 to 0. (+1/0) is shallow: no deeper state of its electron was found, and a hydrogen-like model with a calculated band mass of 0.55 free-electron masses binds it by roughly 0.018 eV. No negative state was found to be stable in the gap.", "Counting from the valence-band top, the study from r²SCAN's energies, in the same gap, has (+1/0) shallow, about 0.018 eV from the conduction-band bottom by a hydrogen-like model.", "At a charge of +1, it has 5 Sb at 3.22 to 3.30 Å and 6 Ag at 3.34 to 3.67 Å, where Ca had 5 Sb at 3.18 to 3.29 Å and 6 Ag at 3.26 to 3.67 Å.", "The remaining notes are on the crystal's structure and ground state.", "The crystal lies 7 meV per atom above another structure of this formula, one built by analogy with a form of CaAgAs, in space group P-62m.", "In r²SCAN, a gap as narrow as this crystal's is often half the real one, or less."]}, "run_times": {"this_property": ["Our DFT code, r²SCAN single point (12 atoms, 45 k-points): 9 s on 4 vCPUs (AMD EPYC).", "Our DFT code, HSE06 single point with band energies, 4 runs (12 atoms, 54 k-points): from 2.4 min (bands at 4 k-points) to 4.7 min (bands at 13 k-points) on 16 vCPUs (AMD EPYC), summing to 13 min.", "Our DFT code, r²SCAN single point with band energies (12 atoms, 72 k-points, bands at 4 k-points): 13 s on 4 vCPUs (AMD EPYC).", "Our DFT code, r²SCAN DFPT Γ-point phonons, permittivity and Born charges with their ground state (12 atoms, 144 k-points, further k-points of its own for the field's response): 4.0 min on 16 vCPUs (AMD EPYC).", "pydefect, finite-size charge corrections, 8 runs: 2 to 3 s each on 4 vCPUs, summing to 23 s.", "Its runs, timed or not, include those on the perfect crystal, and the semilocal search for the defect's structures."]}}